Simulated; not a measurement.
{"formula": "Mn5Si2", "space_group": "P4_12_12", "property": "relaxed structure and formation energy", "method": {"name": "r²SCAN", "program": "dft", "known_error": "On magnetic metals in our tests, it missed measured formation enthalpies by 0.08 eV per atom and volumes by 2% on average. Its competing phases and elements may have used one too. Put on one zero, their energies agreed within 0.13 meV per atom in nine of ten, but about one magnetic run in fifty ended in another state."}, "notes": ["A learned potential took the relaxation's first steps, and DFT finished it. No distortion of lower symmetry was looked for, except any that an order of spins or orbitals brings, so the crystal may be unstable against one.", "The hull is built from a list of measured and predicted phases of these elements, in the same method. Most of those were relaxed by a learned potential and then loosely by DFT, which in a few left the potential's cell as it was.", "In our tests the cohesive energies of 22 transition metals missed by 0.4 eV per atom on average, and a compound carries its elements' errors in proportion.", "The states at the Fermi level are averaged over about 0.1 eV.", "A label such as Mn1 counts that element's sites, in the structure's order.", "The formation energy is relative to antiferromagnetic δ-Mn (lower in r²SCAN than its usual form) and diamond Si.", "Our list of phases has no other structure of this formula, so none was compared.", "r²SCAN can give a metal moments that are too large, or that the real one lacks, and can choose the wrong order.", "r²SCAN's large moments on Mn made several metals' volumes over 5% too large in our tests."], "caution": "Some of these results are doubtful; see the notes after them.", "values": {"formation_energy_eV_per_atom": -0.236, "energy_above_hull_meV_per_atom": 74, "cohesive_energy_eV_per_atom": 3.88, "band_gap_eV": 0.0, "states_at_fermi_level_per_eV_per_atom": 0.62, "unenhanced_sommerfeld_coefficient_mJ_per_K2_per_mol_of_atoms": 1.47, "density_g_per_cm3": 6.14, "volume_Å3_per_atom": 12.79, "magnetic_order": "ferrimagnetic", "kind_of_order_is_decided_in_this_method": false, "net_moment_μB_per_formula_unit": 0.99, "dimensions_of_bonding": 3, "is_polar": false, "nearest_neighbours_Å": {"Mn–Mn": 2.28, "Mn–Si": 2.35}, "neighbours": {"Mn1": "4 Si (2 at 2.55 and 2 at 2.64 Å) and 10 Mn at 2.61 to 2.94 Å", "Mn2": "4 Si (2 at 2.47 and 2 at 2.54 Å) and 8 Mn at 2.58 to 2.94 Å", "Mn3": "4 Si at 2.39 to 2.62 Å and 8 Mn at 2.53 to 2.96 Å", "Mn4": "9 Mn at 2.28 to 2.77 Å and 3 Si (1 at 2.35, 1 at 2.40 and 1 at 2.46 Å) [icosahedron]", "Mn5": "5 Si at 2.45 to 2.83 Å and 7 Mn at 2.62 to 2.93 Å", "Mn6": "5 Si (3 at 2.65, 1 at 2.83 and 1 at 2.91 Å) and 9 Mn at 2.66 to 2.96 Å", "Si1": "11 Mn at 2.40 to 2.91 Å and 1 Si at 2.66 Å [icosahedron]", "Si2": "10 Mn at 2.35 to 2.83 Å"}, "lowest_mixture_of_other_formulas": [{"formula": "Mn3Si", "space_group": "I4/mmm", "share_of_atoms": 0.714, "formation_energy_eV_per_atom": -0.283, "structure_is_from": "our own calculations"}, {"formula": "Mn5Si3", "space_group": "P6_3/mcm", "share_of_atoms": 0.286, "formation_energy_eV_per_atom": -0.378, "structure_is_from": "the Materials Project"}], "energy_above_that_mixture_meV_per_atom": 74}, "measured": ["Measured at an unlisted temperature: a = 8.910 Å and c = 8.715 Å (Shoemaker and Shoemaker, Acta Crystallographica B 32, 2306, 1976; COD 2106589). The relaxed volume is 3.5% larger. In the measured cell, the relaxed fractional coordinates put every atom within 0.09 Å of its measured place.", "Measured: density 6.353 g/cm³ (low-temperature, Mn5Si2 type).", "Measured: volume 12.35 Å³/atom (diffraction)."], "structure": {"cell": {"a": 8.961, "c": 8.917}, "sites": [["Mn", "4a", 0.05, 0.05, 0], ["Mn", "4a", 0.3569, 0.3569, 0], ["Mn", "8b", 0.0112, 0.6008, 0.829], ["Mn", "8b", 0.0468, 0.1256, 0.2873], ["Mn", "8b", 0.0783, 0.315, 0.8334], ["Mn", "8b", 0.1766, 0.7752, 0.601], ["Si", "8b", 0.029, 0.2306, 0.542], ["Si", "8b", 0.1069, 0.3076, 0.1066]], "relaxed_in": "r²SCAN", "before_relaxation": {"source": "a measured one from the Crystallography Open Database", "space_group": "P4_12_12", "cell": {"a": 8.91, "c": 8.715}, "sites": [["Mn", "4a", 0.0484, 0.0484, 0], ["Mn", "4a", 0.362, 0.362, 0], ["Mn", "8b", 0.0103, 0.6012, 0.8258], ["Mn", "8b", 0.0465, 0.1305, 0.2862], ["Mn", "8b", 0.0796, 0.3145, 0.8297], ["Mn", "8b", 0.1747, 0.7759, 0.5997], ["Si", "8b", 0.0308, 0.2323, 0.5458], ["Si", "8b", 0.1153, 0.3077, 0.1024]]}}, "notes_on_the_results": {"notes": ["The relaxed crystal is itself among the listed phases, one from the Materials Project, and the Materials Project or the COD lists a sample in its space group.", "The magnetic order is undecided, since the lowest states are too close to rank with confidence.", "A non-collinear magnetic order, of which none was calculated, is likely to be lower.", "In its magnetic order, a distortion shifts atoms by up to 0.06 Å, which is averaged out in the structure that is given."]}, "run_times": {"relaxation_and_ground_state": ["The learned potential PET-OMat, first guess at the structure, which DFT may not use (56 atoms): 10 s on 4 vCPUs (AMD EPYC).", "r²SCAN single point, 29 runs (56 atoms, spin-polarised): from 1.7 min (54 k-points, light settings) to 20 min (3×3×3 k-mesh) on 4 vCPUs, summing to 2.4 h.", "r²SCAN single point, 54 runs (spin-polarised): from 54 s to 13 min (both of those: 56 atoms, 54 k-points, light settings) on 16 vCPUs, summing to 2.8 h.", "r²SCAN single point, 13 runs (56 atoms, 54 k-points, spin-polarised, light settings): 5 to 9 s each on one H100 GPU, summing to 84 s.", "r²SCAN single point (56 atoms, 128 k-points, spin-polarised): 3.8 min on 32 vCPUs (AMD EPYC).", "r²SCAN relaxation, 4 runs (spin-polarised): from 5.2 min (56 atoms, 54 k-points, 10 steps) to 25 min (56 atoms, 54 k-points, 12 steps) on 16 vCPUs (AMD EPYC), summing to 58 min.", "r²SCAN relaxation, 2 runs (56 atoms, 54 k-points, spin-polarised): 11 s (7 steps) and 13 s (8 steps) on one H100 GPU.", "r²SCAN single point, with its SCF unconverged, 12 runs (56 atoms, 54 k-points, spin-polarised, light settings): 18 to 48 min each on 16 vCPUs (AMD EPYC), summing to 6.1 h.", "r²SCAN single point, 6 runs (56 atoms, 54 k-points, spin-polarised, light settings): 14 to 27 min each on 32 vCPUs (AMD EPYC), summing to 2.1 h.", "r²SCAN single point, 8 runs (56 atoms, 54 k-points, spin-polarised, light settings): 4.1 to 8.0 min each on one H100 GPU, summing to 42 min.", "r²SCAN single point, 4 runs (56 atoms, 54 k-points, spin-polarised, light settings): 10 to 44 min each on 16 vCPUs, summing to 89 min.", "r²SCAN relaxation, unfinished (56 atoms, 54 k-points, spin-polarised): 5.0 h on 16 vCPUs (AMD EPYC).", "r²SCAN relaxation, 3 runs (56 atoms, 54 k-points, spin-polarised): from 6.5 min (13 steps) to 24 min (8 steps) on one H100 GPU, summing to 38 min.", "r²SCAN relaxation (56 atoms, 54 k-points, spin-polarised, 10 steps): 3.5 h on 32 vCPUs (AMD EPYC).", "r²SCAN relaxation (56 atoms, 54 k-points, spin-polarised, 17 steps): 72 min on 16 vCPUs (AMD EPYC).", "r²SCAN relaxation, with its SCF unconverged (56 atoms, 54 k-points, spin-polarised, 1 step): 3.1 min on one H100 GPU.", "r²SCAN relaxation, with its SCF unconverged (56 atoms, 54 k-points, spin-polarised, 2 steps): 97 min on 16 vCPUs (AMD EPYC).", "r²SCAN single point with band energies (56 atoms, 128 k-points, bands at 51 k-points, spin-polarised): 4.5 min on 16 vCPUs (AMD EPYC).", "Together these used 499 vCPU-hours and 85 min of an H100."]}}